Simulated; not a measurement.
{"formula": "Sr4PtAg3", "space_group": "Pmm2", "property": "Bader charges", "method": {"name": "r²SCAN, with Bader's analysis of the density", "program": "our DFT code", "known_error": "In our tests on over 100 crystals, our DFT code's and VASP's mean charges of an element differed by 0.01 e in the median, and by about 0.3 e at most, in perchlorates, where our DFT code's match a calculation with all the electrons."}, "notes": ["Sites are numbered by element in the order of the structure's list, and are given only where an element's atoms differ by 0.05 e or more.", "A Bader charge is not an oxidation state: in a salt it's usually smaller, and in an alloy it also counts how the atoms share the space.", "Our own script averages the atoms' charges, and gives any maximum of the density on a bond between two like atoms of a non-metal or metalloid to those atoms.", "Electrons between the atoms, as in an electride, count as an atom's unless the density has a maximum there.", "The values leave out spin–orbit coupling."], "values": {"mean_charges_e": {"Sr": 1.31, "Pt": -1.71, "Ag": -1.18}, "charges_of_unlike_sites_e": {"Ag1": -1.09, "Ag2": -1.22, "Ag3": -1.21}, "mean_basin_volumes_Å3": {"Sr": 22.3, "Pt": 38.8, "Ag": 37.6}}, "structure": {"cell": {"a": 4.368, "b": 4.704, "c": 11.719}, "sites": [["Sr", "1a", 0, 0, 0], ["Sr", "1b", 0, 0.5, 0.2981], ["Sr", "1c", 0.5, 0, 0.5313], ["Sr", "1d", 0.5, 0.5, 0.7925], ["Pt", "1a", 0, 0, 0.7296], ["Ag", "1b", 0, 0.5, 0.5896], ["Ag", "1c", 0.5, 0, 0.2216], ["Ag", "1d", 0.5, 0.5, 0.0848]], "relaxed_in": "r²SCAN", "starting_structure": "a calculated one from the Alexandria database"}, "ground_state": {"method": "r²SCAN", "program": "our DFT code", "energy_above_hull_meV_per_atom": 9, "magnetic_order": "none"}, "run_times": {"this_property": ["Our DFT code, r²SCAN single point with Bader charges (8 atoms, 336 k-points): 38 s on 4 vCPUs (AMD EPYC)."]}}